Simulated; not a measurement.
{"formula": "HfNiAu", "space_group": "Cmcm", "property": "optical response and colour of a metal", "method": {"name": "r²SCAN", "program": "dft", "known_error": "In our tests on 21 metals, its reflectance near 633 nm missed the measured one by 4 percentage points in the median, but by 19 to 28 in copper, TiN and AuAl₂, and in an earlier test by 38 in VN."}, "notes": ["The spectrum is that of independent particles, without local fields or spin–orbit coupling. The free electrons' damping isn't calculated, but taken as 0.1 eV. The transitions between bands are smeared by 0.1 eV, and their lifetimes, which would smooth peaks and dips, are left out.", "A reflectance is a flat surface's at normal incidence, and the colour is that of its mirror reflection in daylight. They and ε are means over polarisations. The film is free-standing and has that mean ε, and the sunlight is AM1.5G. The sphere is far smaller than the wavelength, and a value for a range is a mean over photon energy.", "r²SCAN puts the filled d bands of Au too high, so any transitions from them begin too low, in a true metal by some tenths of an eV.", "The lowest plasmon is taken as the first energy at which ε₁ rises through zero with an ε₂ under 2, or under 5 if that zero is sharp. The strongest peak of energy loss can lie far higher. Over 8 eV ε₁ often grazes zero, so the plasmon can be many eV wide, and another zero could have counted. Its energy hasn't been tested against measurement."], "structure": {"cell": {"a": 4.83, "b": 8.378, "c": 4.827}, "sites": [["Hf", "4c", 0, 0.2411, 0.25], ["Ni", "4c", 0, 0.9111, 0.25], ["Au", "4c", 0, 0.5829, 0.25]], "relaxed_in": "r²SCAN", "starting_structure": "a calculated one from the Alexandria database"}, "values": {"unscreened_plasma_energy_of_free_electrons_eV": 4.32, "least_unscreened_plasma_energy_over_polarisations_eV": 3.77, "polarisation_of_plasmon_and_onset": "along c", "lowest_plasmon_eV": 12.43, "interband_onset_eV": null, "reflectance_percent": {"450 nm": 49, "550 nm": 44, "633 nm": 42, "650 nm": 42}, "permittivity_at_633_nm": {"ε1": 14, "ε2": 12}, "interband_ε2": {"0.5 eV": 3.6, "0.75 eV": 5.1, "1 eV": 13, "1.25 eV": 12, "1.5 eV": 11, "2 eV": 12, "3 eV": 22, "5 eV": 9.1}, "colour_CIELAB": {"L*": 73, "a*": -1, "b*": -5, "C*": 5}, "sunlight_absorbed_by_an_opaque_piece_percent": 53, "daylight_through_a_10_nm_film_percent": 26, "width_of_hyperbolic_range_eV": 0.0, "absorption_of_a_small_sphere_in_water_um2_per_um3": {"400 to 700 nm": 7.9, "700 to 1350 nm": 5.8}, "mean_interband_ε2_from_800_to_2500_nm": 9.3}, "ground_state": {"method": "r²SCAN", "program": "dft", "energy_above_hull_meV_per_atom": 70, "magnetic_order": "none"}, "notes_on_the_results": {"notes": ["The free electrons' plasma energy is 4.32 eV (4.5 along a, 3.8 along b and 4.6 along c). The plasmon is given for light polarised along c, where the crystal conducts best. That polarisation's ε₁ first rises through zero at 0.86 eV, but with an ε₂ of 12 that is too damped to count as a plasmon. The lowest zero that is sharp, or has little loss, is the plasmon at 12.43 eV.", "Up to 8 eV, the mean ε₂ of the transitions between bands has local peaks of 14 at 1.1 eV and 22 at 2.9 eV. For light polarised along c, the ε₂ of the transitions between bands is already over 1 at 0.3 eV, the lowest energy that is looked at, so no onset is given. A clear window, in which it stays under 1 just above the plasmon, is looked for only where the plasmon lies under 5 eV.", "At 633 nm, depending on the polarisation, it reflects 42% along a, 43% along b and 41% along c, a contrast of 3 points by the unrounded values.", "Between 0.5 and 5 eV, a small sphere of it in water absorbs with its most prominent peak at 0.80 eV, where its cross-section for each volume is 8.4 μm² per μm³ and ε is 0.52 + 7.6i for the polarisation that absorbs most. By 5 eV that cross-section has risen further, to 57. The sphere's plasmon needs ε₁ near −3.5 and a small ε₂.", "From 3.09 eV to 3.64 eV, ε₁ is negative for one polarisation and positive for another, and that is the widest of several such stretches. But to count as hyperbolic it has to be larger in size than ε₂ in both, and no such range is 0.05 eV wide. Within that stretch it comes nearest at 3.48 eV, where ε is 6.4 + 25i along a, −2.4 + 18i along b and 4.3 + 22i along c."]}, "run_times": {"this_property": ["r²SCAN single point with independent-particle optics (6 atoms, 600 k-points, 300-point k-mesh for the optics, 114 bands, k·p interpolation between the k-points): 2.3 min on 4 vCPUs (Intel Xeon)."]}}